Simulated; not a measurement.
{"formula": "Ba2Ca(BO3)2", "space_group": "C2/m", "property": "point defect", "of": {"defect": "N on O's site", "site": ["O", "8j", 0.0176, 0.2805, 0.2733]}, "method": {"name": "DD-RSH-CAM supercell at one k-point, with the atoms held where r²SCAN left them after a search in PBEsol, and corrected for its size", "program": "VASP 6.6.1, with our DFT code for the band gap and the permittivities, and pydefect 0.10.1 for the correction", "known_error": "Four deep acceptors' levels were 0.4 to 1.2 eV deeper than measured."}, "notes": ["Charges from +1 to −1 were calculated, in a supercell of 66 atoms whose images lie 9.7 Å apart. There, at one mean-value k-point, away from Γ, VASP relaxed twelve defect structures with PBEsol, and then, with r²SCAN, the best at each charge that the defect held. A relaxation stops, often at its first step in the second functional, once it is predicted to gain under 4 meV more in the first or 8 meV in the second, and that gain is counted. One that runs out of steps may have up to 50 meV left. The size correction (after Kumagai and Oba) uses a static permittivity of 10.9 to 13.0 by axis. Of two sites it is on the one that is lowest at a charge of −1, by 0.01 eV in PBEsol. Its other charges were started only there, and on another site its levels may differ.", "Each charge's spin was chosen at a k-point that splits degenerate levels, and in PBEsol unless another came close there, so a higher one may be the true one. Only the nearest neighbours are listed, so longer bonds may be left out.", "In our tests on nine oxides of Zn, Cd or main-group metals, DD-RSH-CAM's gap was always wider than the measured one, by 0.7 eV on average. So this gap may be too wide, and levels may lie nearer one edge or both than is given.", "The remaining notes are on the crystal's structure and ground state.", "The gap in r²SCAN is typically 20 to 30% too narrow, by our tests."], "caution": "Some of these results are doubtful; see the notes after them.", "values": {"host_band_gap_eV": 7.82, "stable_charges": [1, 0, -1], "transition_levels": [{"charges": "+1/0", "above_valence_band_eV": 2.32, "below_conduction_band_eV": 5.49}, {"charges": "0/-1", "above_valence_band_eV": 4.39, "below_conduction_band_eV": 3.43}]}, "structure": {"cell": {"a": 9.674, "b": 5.446, "c": 6.64, "beta": 119.52}, "sites": [["Ba", "4i", 0.2115, 0, 0.6843], ["Ca", "2a", 0, 0, 0], ["B", "4i", 0.4371, 0, 0.2449], ["O", "4i", 0.2771, 0, 0.1763], ["O", "8j", 0.0176, 0.2805, 0.2733]], "relaxed_in": "r²SCAN", "starting_structure": "a measured one from the Crystallography Open Database"}, "ground_state": {"method": "r²SCAN", "program": "our DFT code", "energy_above_hull_meV_per_atom": 0, "magnetic_order": "none"}, "notes_on_the_results": {"notes": ["VASP then ran DD-RSH-CAM on three of the defect's structures and on the perfect cell, with the atoms held. Those are the states that were stable in r²SCAN or might become so, and the hybrid hasn't tested any other charge. The valence-band top is the perfect cell's highest level, moved by r²SCAN's step from its k-point to the true top, and the gap of 7.8 eV is DD-RSH-CAM's by our DFT code. DD-RSH-CAM's share of exact exchange falls from 100% at short range to 31% at long range, which is the inverse of the crystal's electronic permittivity, and is half way between at 0.3 Å.", "As the Fermi level rises through the gap, the defect's charge goes from +1 to 0, then −1. (+1/0) lies 2.32 eV above the valence-band top and 5.49 eV below the conduction-band bottom. (0/−1) lies 4.39 eV above the valence-band top and 3.43 eV below the conduction-band bottom.", "Counting from the valence-band top, the study from r²SCAN's energies, in HSE06's gap of 5.9 eV, has (+1/0) at 0.92 eV; (0/−1) at 2.85 eV. That puts (+1/0) 4.97 eV and (0/−1) 3.05 eV below HSE06's conduction-band bottom.", "At a charge of −1, it has 1 B at 1.41 Å, where O had 1 B at 1.39 Å. At a charge of 0, with one unpaired electron and 79% of the atoms' spin on one N, it has 1 B at 1.43 Å, where O had 1 B at 1.39 Å. At a charge of +1, with two unpaired electrons and 78% of the atoms' spin on one N, it has 1 B at 1.48 Å, where O had 1 B at 1.39 Å.", "At a charge of +1, DD-RSH-CAM leaves a force of 1.7 eV/Å, net of any in the perfect cell, on an atom, so that state might gain up to some tenths of an eV by relaxing."]}, "run_times": {"this_property": ["Our DFT code, r²SCAN DFPT permittivity and Born charges with their ground state (11 atoms, 60 k-points, further k-points of its own for the field's response): 9 s on 16 vCPUs (AMD EPYC).", "Our DFT code, RPA@r²SCAN dielectric matrix at one q-point with its ground state (11 atoms, 4 k-points, 635 empty bands, 150 eV screening cutoff): 15 s on 16 vCPUs (AMD EPYC).", "Our DFT code, DD-RSH-CAM single point (11 atoms, 36 k-points): 24 s on 16 vCPUs (AMD EPYC).", "Our DFT code, r²SCAN single point (11 atoms, 60 k-points): 13 s on 4 vCPUs (AMD EPYC).", "Our DFT code, HSE06 single point (11 atoms, 36 k-points): 19 s on 16 vCPUs (AMD EPYC).", "Our DFT code, r²SCAN single point with band energies (11 atoms, 135 k-points, bands at 4 k-points): 17 s on 4 vCPUs (AMD EPYC).", "Our DFT code, r²SCAN DFPT Γ-point phonons, permittivity and Born charges with their ground state (11 atoms, 60 k-points, further k-points of its own for the field's response): 18 s on 16 vCPUs (AMD EPYC).", "pydefect, finite-size charge corrections, 13 runs: 2 to 4 s each on 4 vCPUs, summing to 33 s.", "Its runs, timed or not, include those on the perfect crystal, and the semilocal search for the defect's structures."]}}